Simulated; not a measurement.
{"material": "monolayer Bi₂Se₃ on NiSi₂(111)", "family": "contacts to monolayer semiconductors", "design": {"channel": "Bi2Se3", "contact": "NiSi2", "face": null}, "system": "monolayer Bi₂Se₃ on NiSi₂(111)", "channel": "Bi₂Se₃", "contact": "NiSi₂", "contact_structure": "fluorite", "contact_face": "(111)", "method": "One unstrained sheet on a slab of the contact, relaxed in r²SCAN+rVV10 by our DFT code, with 0.1 eV of Gaussian smearing, from a structure that the learned potential PET-MAD had chosen and relaxed. The Fermi level and the electrostatic potential are from r²SCAN+rVV10 single points in our DFT code. The work of separation is from r²SCAN+rVV10 single points on the whole and its two parts, in our DFT code. The free sheet's HSE06 band edges, from our DFT code, with spin–orbit shifts from HSE06 runs with and without the coupling in our DFT code, are placed by the electrostatic potential at the sheet's innermost atoms. The values are the cells' weighted mean. The check against measurements used spin–orbit shifts from r²SCAN+rVV10 in VASP, and wasn't repeated with the shifts that are used here.", "check_against_measurements": {"summary": "Against published spectra of 18 monolayers on clean conductors (such as those of Bruix et al.), hole barriers were 0.20 eV off (root mean square, and 0.64 at worst), and the change from one channel to another 0.13 eV off, while three monolayer transistors' electron barriers (Xing et al. and Liu et al.) were 0.16 to 0.63 eV under the calculated ones. The change from one contact to another is much less sure: in those spectra it was 0.23 eV off, no better than predicting no change (0.20), and in devices, mostly of thicker flakes that were calculated as one sheet, it was 0.34 eV off against 0.42, a gain that rests on one laboratory's series, with only 5 of 14 large calculated changes measured at half their size or more. One more measured contact gave no result, as its relaxation didn't settle. A later comparison, with one spectrum each of MoSSe, WSSe, PtTe₂, phosphorene, arsenene and PbI₂ (such as that of Sakano et al.), was worse: their hole barriers were 0.38 eV off (0.73 for phosphorene), and a change of channel 0.41 eV, against 0.73 for predicting none. Beyond those, only the dichalcogenides of Mo and W, PtSe₂, InSe and GaSe were compared. The other properties, the metallic compounds and most of the other contacts weren't.", "properties": {"electron barrier": {"bar": "missed, with an error of 0.23 eV in a change of contact in spectra, against 0.20 for predicting no change, though it met the bar in devices and, over all the spectra, for a change of channel", "least_change_taken_as_resolved": "0.45 eV"}, "hole barrier": {"bar": "missed, with an error of 0.23 eV in a change of contact in spectra, against 0.20 for predicting no change, though it met the bar in devices and, over all the spectra, for a change of channel", "least_change_taken_as_resolved": "0.45 eV"}}, "failed": {"a barrier's change between two contacts, against spectra": "an error in a change of 0.23 eV, against a bar of 0.40 and 0.20 for predicting no change, though it beat that against devices"}}, "limits": "This is an ideal, clean and static contact to an undoped sheet, unlike a metal that is evaporated straight onto one. The free sheet's edges are moved rigidly, which leaves out the contact's screening of the gap and the mixing of their states. Barriers read from transistors can be far lower. Only pure Fe, Co and Ni have spin, and no charge density wave is looked for, though a contact's free top layer can relax into one. The sheet can shift one thin slab's work function by up to about 0.3 eV.", "caution": "Some of these results are doubtful; see the notes after them.", "definitions": "The electron barrier is the sheet's conduction edge less the Fermi level, and the hole barrier the Fermi level less its valence edge. The spacing is between the two facing planes of atoms. The work of separation parts the two without letting either relax.", "free_sheet": {"structure": "quintuple layer", "lattice_A": [4.129, 4.129], "ionisation_energy_eV": 6.283, "electron_affinity_eV": 5.511}, "values": {"electron_barrier_eV": -0.931, "hole_barrier_eV": 1.702, "work_function_of_slab_underside_eV": 4.412, "vacuum_level_change_on_adding_sheet_eV": 0.235, "rigid_work_of_separation_J_per_m2": 0.56, "spacing_between_outer_planes_A": 2.57}, "cells": [{"contact_thickness": "9 planes", "contact_strains": [-0.0419, -0.0419], "area_A2": 103.38, "weight": 0.5, "values": {"electron_barrier_eV": -0.936, "hole_barrier_eV": 1.708, "work_function_of_slab_underside_eV": 4.405, "vacuum_level_change_on_adding_sheet_eV": 0.238, "rigid_work_of_separation_J_per_m2": 0.568, "spacing_between_outer_planes_A": 2.565}, "largest_force_eV_per_A": 0.032, "structure_from_learned_potential": {"cell_A": [[-2.065, 10.729, 0.0], [-8.259, -7.152, 0.0], [0.0, 0.0, 31.692]], "symbols": ["Bi", "Bi", "Se", "Se", "Se", "Bi", "Bi", "Se", "Se", "Se", "Bi", "Bi", "Se", "Se", "Se", "Bi", "Bi", "Se", "Se", "Se", "Bi", "Bi", "Se", "Se", "Se", "Bi", "Bi", "Se", "Se", "Se", "Bi", "Bi", "Se", "Se", "Se", "Si", "Si", "Si", "Si", "Si", "Si", "Si", "Si", "Si", "Ni", "Ni", "Ni", "Ni", "Ni", "Ni", "Ni", "Ni", "Ni", "Si", "Si", "Si", "Si", "Si", "Si", "Si", "Si", "Si", "Si", "Si", "Si", "Si", "Si", "Si", "Si", "Si", "Si", "Ni", "Ni", "Ni", "Ni", "Ni", "Ni", "Ni", "Ni", "Ni", "Si", "Si", "Si", "Si", "Si", "Si", "Si", "Si", "Si", "Si", "Si", "Si", "Si", "Si", "Si", "Si", "Si", "Si", "Ni", "Ni", "Ni", "Ni", "Ni", "Ni", "Ni", "Ni", "Ni", "Si", "Si", "Si", "Si", "Si", "Si", "Si", "Si", "Si"], "positions_A": [[-10.982, 0.876, 23.112], [-8.938, 2.068, 19.294], [-11.008, 3.25, 21.226], [-10.952, 0.907, 17.659], [-8.935, 2.075, 24.692], [-13.068, 4.462, 23.11], [-11.012, 5.598, 19.192], [-13.068, 6.828, 21.113], [-13.223, 4.46, 17.498], [-11.048, 5.607, 24.671], [-8.955, 4.431, 23.109], [-6.909, 5.654, 19.245], [-8.962, 6.762, 21.034], [-8.923, 4.387, 17.656], [-6.851, 5.681, 24.66], [-11.031, 8.022, 23.11], [-8.919, 9.246, 19.236], [-11.006, 10.403, 21.224], [-10.958, 7.858, 17.495], [-8.92, 9.183, 24.652], [-4.797, 4.436, 23.115], [-2.703, 5.652, 19.198], [-4.722, 6.854, 21.057], [-4.704, 4.56, 17.502], [-2.697, 5.617, 24.679], [-6.874, 8.026, 23.145], [-4.801, 9.185, 19.25], [-6.947, 10.461, 21.044], [-6.875, 8.044, 17.714], [-4.861, 9.218, 24.664], [-8.957, 11.622, 23.104], [-6.903, 12.822, 19.189], [-8.928, 14.001, 21.207], [-8.997, 11.656, 17.634], [-6.881, 12.839, 24.67], [-1.402, 7.167, 15.044], [-4.16, 4.738, 15.071], [-0.706, 3.622, 15.074], [-6.881, 2.352, 15.051], [-3.398, 1.189, 15.072], [0.018, 0.014, 15.044], [-6.184, -1.181, 15.008], [-4.811, 8.331, 15.014], [-7.59, 5.953, 15.012], [-2.755, 3.18, 14.188], [-5.455, 0.798, 14.168], [-2.047, -0.414, 14.162], [-8.258, -1.562, 14.16], [-4.82, -2.792, 14.142], [-3.461, 6.707, 14.168], [-7.609, -5.127, 14.169], [-6.22, 4.35, 14.164], [-8.948, 1.987, 14.164], [-2.056, 5.162, 13.374], [-4.818, 2.789, 13.373], [-1.389, 1.582, 13.374], [-7.545, 0.414, 13.382], [-4.117, -0.811, 13.377], [-2.754, 8.712, 13.383], [-6.886, -3.163, 13.374], [-5.523, 6.343, 13.374], [-8.289, 3.989, 13.382], [-8.947, 1.987, 11.858], [-3.441, 6.755, 11.858], [-8.259, -1.589, 11.858], [-6.194, 4.371, 11.858], [-2.753, 3.179, 11.858], [-7.571, -5.166, 11.858], [-5.506, 0.795, 11.858], [-2.065, -0.397, 11.858], [-4.818, -2.782, 11.858], [-2.065, 5.166, 10.998], [-4.818, 2.782, 10.998], [-1.376, 1.589, 10.998], [-7.571, 0.397, 10.998], [-4.13, -0.795, 10.998], [-2.753, 8.742, 10.998], [-6.882, -3.179, 10.998], [-5.506, 6.358, 10.998], [-8.259, 3.974, 10.998], [-1.376, 7.152, 10.15], [-4.13, 4.768, 10.15], [-0.688, 3.576, 10.15], [-6.882, 2.384, 10.15], [-3.441, 1.192, 10.15], [0.0, 0.0, 10.15], [-6.194, -1.192, 10.15], [-4.818, 8.344, 10.15], [-7.571, 5.96, 10.15], [-8.259, 3.974, 8.632], [-2.753, 8.742, 8.632], [-7.571, 0.397, 8.632], [-5.506, 6.358, 8.632], [-2.065, 5.166, 8.632], [-6.882, -3.179, 8.632], [-4.818, 2.782, 8.632], [-1.376, 1.589, 8.632], [-4.13, -0.795, 8.632], [-1.376, 7.152, 7.82], [-4.13, 4.768, 7.82], [-0.688, 3.576, 7.82], [-6.882, 2.384, 7.82], [-3.441, 1.192, 7.82], [0.0, 0.0, 7.82], [-6.194, -1.192, 7.82], [-4.818, 8.344, 7.82], [-7.571, 5.96, 7.82], [-8.947, 1.987, 7.0], [-3.441, 6.755, 7.0], [-8.259, -1.589, 7.0], [-6.194, 4.371, 7.0], [-2.753, 3.179, 7.0], [-7.571, -5.166, 7.0], [-5.506, 0.795, 7.0], [-2.065, -0.397, 7.0], [-4.818, -2.782, 7.0]]}, "structure_after_dft": {"cell_A": [[-2.065, 10.729, 0.0], [-8.259, -7.152, 0.0], [0.0, 0.0, 31.692]], "symbols": ["Bi", "Bi", "Se", "Se", "Se", "Bi", "Bi", "Se", "Se", "Se", "Bi", "Bi", "Se", "Se", "Se", "Bi", "Bi", "Se", "Se", "Se", "Bi", "Bi", "Se", "Se", "Se", "Bi", "Bi", "Se", "Se", "Se", "Bi", "Bi", "Se", "Se", "Se", "Si", "Si", "Si", "Si", "Si", "Si", "Si", "Si", "Si", "Ni", "Ni", "Ni", "Ni", "Ni", "Ni", "Ni", "Ni", "Ni", "Si", "Si", "Si", "Si", "Si", "Si", "Si", "Si", "Si", "Si", "Si", "Si", "Si", "Si", "Si", "Si", "Si", "Si", "Ni", "Ni", "Ni", "Ni", "Ni", "Ni", "Ni", "Ni", "Ni", "Si", "Si", "Si", "Si", "Si", "Si", "Si", "Si", "Si", "Si", "Si", "Si", "Si", "Si", "Si", "Si", "Si", "Si", "Ni", "Ni", "Ni", "Ni", "Ni", "Ni", "Ni", "Ni", "Ni", "Si", "Si", "Si", "Si", "Si", "Si", "Si", "Si", "Si"], "positions_A": [[-10.995, 0.875, 23.085], [-8.939, 2.07, 19.23], [-11.023, 3.258, 21.176], [-10.914, 0.864, 17.59], [-8.934, 2.073, 24.639], [-13.072, 4.454, 23.086], [-11.018, 5.61, 19.172], [-13.07, 6.83, 21.097], [-13.193, 4.458, 17.495], [-11.022, 5.62, 24.636], [-8.942, 4.451, 23.081], [-6.915, 5.659, 19.208], [-8.944, 6.824, 21.05], [-8.983, 4.377, 17.591], [-6.864, 5.66, 24.631], [-11.006, 8.024, 23.086], [-8.912, 9.255, 19.195], [-10.993, 10.391, 21.174], [-10.959, 7.886, 17.48], [-8.93, 9.211, 24.628], [-4.8, 4.452, 23.088], [-2.696, 5.642, 19.173], [-4.781, 6.838, 21.066], [-4.713, 4.549, 17.492], [-2.714, 5.633, 24.64], [-6.87, 8.027, 23.074], [-4.798, 9.175, 19.211], [-6.894, 10.43, 21.053], [-6.875, 8.037, 17.657], [-4.826, 9.216, 24.632], [-8.94, 11.611, 23.083], [-6.894, 12.828, 19.167], [-8.923, 14.012, 21.158], [-8.987, 11.719, 17.557], [-6.881, 12.824, 24.639], [-1.393, 7.164, 14.997], [-4.138, 4.747, 15.023], [-0.706, 3.596, 15.02], [-6.885, 2.359, 15.008], [-3.419, 1.196, 15.023], [0.014, 0.008, 14.996], [-6.197, -1.185, 14.934], [-4.808, 8.341, 14.94], [-7.579, 5.95, 14.938], [-2.755, 3.18, 14.16], [-5.473, 0.795, 14.148], [-2.049, -0.399, 14.146], [-8.267, -1.571, 14.144], [-4.818, -2.786, 14.128], [-3.456, 6.725, 14.148], [-7.592, -5.138, 14.147], [-6.206, 4.35, 14.151], [-8.947, 1.988, 14.145], [-2.063, 5.16, 13.382], [-4.814, 2.784, 13.381], [-1.384, 1.59, 13.382], [-7.558, 0.411, 13.387], [-4.115, -0.796, 13.377], [-2.75, 8.724, 13.388], [-6.892, -3.167, 13.379], [-5.513, 6.339, 13.38], [-8.277, 3.98, 13.387], [-8.947, 1.987, 11.863], [-3.441, 6.755, 11.863], [-8.259, -1.589, 11.863], [-6.194, 4.371, 11.863], [-2.753, 3.179, 11.863], [-7.571, -5.166, 11.863], [-5.506, 0.795, 11.863], [-2.065, -0.397, 11.863], [-4.818, -2.782, 11.863], [-2.065, 5.166, 11.0], [-4.818, 2.782, 11.0], [-1.376, 1.589, 11.0], [-7.571, 0.397, 11.0], [-4.13, -0.795, 11.0], [-2.753, 8.742, 11.0], [-6.882, -3.179, 11.0], [-5.506, 6.358, 11.0], [-8.259, 3.974, 11.0], [-1.376, 7.152, 10.168], [-4.13, 4.768, 10.168], [-0.688, 3.576, 10.168], [-6.882, 2.384, 10.168], [-3.441, 1.192, 10.168], [0.0, 0.0, 10.168], [-6.194, -1.192, 10.168], [-4.818, 8.344, 10.168], [-7.571, 5.96, 10.168], [-8.259, 3.974, 8.648], [-2.753, 8.742, 8.648], [-7.571, 0.397, 8.648], [-5.506, 6.358, 8.648], [-2.065, 5.166, 8.648], [-6.882, -3.179, 8.648], [-4.818, 2.782, 8.648], [-1.376, 1.589, 8.648], [-4.13, -0.795, 8.648], [-1.376, 7.152, 7.858], [-4.13, 4.768, 7.858], [-0.688, 3.576, 7.858], [-6.882, 2.384, 7.858], [-3.441, 1.192, 7.858], [0.0, 0.0, 7.858], [-6.194, -1.192, 7.858], [-4.818, 8.344, 7.858], [-7.571, 5.96, 7.858], [-8.947, 1.987, 7.095], [-3.441, 6.755, 7.095], [-8.259, -1.589, 7.095], [-6.194, 4.371, 7.095], [-2.753, 3.179, 7.095], [-7.571, -5.166, 7.095], [-5.506, 0.795, 7.095], [-2.065, -0.397, 7.095], [-4.818, -2.782, 7.095]]}}, {"contact_thickness": "12 planes", "contact_strains": [-0.0419, -0.0419], "area_A2": 103.38, "weight": 0.5, "values": {"electron_barrier_eV": -0.925, "hole_barrier_eV": 1.697, "work_function_of_slab_underside_eV": 4.418, "vacuum_level_change_on_adding_sheet_eV": 0.233, "rigid_work_of_separation_J_per_m2": 0.552, "spacing_between_outer_planes_A": 2.574}, "largest_force_eV_per_A": 0.026, "structure_from_learned_potential": {"cell_A": [[-2.065, 10.729, 0.0], [-8.259, -7.152, 0.0], [0.0, 0.0, 34.896]], "symbols": ["Bi", "Bi", "Se", "Se", "Se", "Bi", "Bi", "Se", "Se", "Se", "Bi", "Bi", "Se", "Se", "Se", "Bi", "Bi", "Se", "Se", "Se", "Bi", "Bi", "Se", "Se", "Se", "Bi", "Bi", "Se", "Se", "Se", "Bi", "Bi", "Se", "Se", "Se", "Si", "Si", "Si", "Si", "Si", "Si", "Si", "Si", "Si", "Ni", "Ni", "Ni", "Ni", "Ni", "Ni", "Ni", "Ni", "Ni", "Si", "Si", "Si", "Si", "Si", "Si", "Si", "Si", "Si", "Si", "Si", "Si", "Si", "Si", "Si", "Si", "Si", "Si", "Ni", "Ni", "Ni", "Ni", "Ni", "Ni", "Ni", "Ni", "Ni", "Si", "Si", "Si", "Si", "Si", "Si", "Si", "Si", "Si", "Si", "Si", "Si", "Si", "Si", "Si", "Si", "Si", "Si", "Ni", "Ni", "Ni", "Ni", "Ni", "Ni", "Ni", "Ni", "Ni", "Si", "Si", "Si", "Si", "Si", "Si", "Si", "Si", "Si", "Si", "Si", "Si", "Si", "Si", "Si", "Si", "Si", "Si", "Ni", "Ni", "Ni", "Ni", "Ni", "Ni", "Ni", "Ni", "Ni", "Si", "Si", "Si", "Si", "Si", "Si", "Si", "Si", "Si"], "positions_A": [[-13.071, -2.734, 26.324], [-10.972, -1.518, 22.4], [-12.994, -0.316, 24.257], [-12.97, -2.606, 20.703], [-10.968, -1.552, 27.887], [-15.146, 0.855, 26.36], [-13.071, 2.015, 22.456], [-15.213, 3.294, 24.254], [-15.144, 0.877, 20.917], [-13.131, 2.048, 27.874], [-10.997, 0.858, 26.317], [-8.951, 2.052, 22.501], [-11.023, 3.234, 24.434], [-10.964, 0.893, 20.865], [-8.951, 2.056, 27.896], [-13.082, 4.446, 26.32], [-11.023, 5.583, 22.395], [-13.079, 6.813, 24.322], [-13.236, 4.449, 20.7], [-11.059, 5.59, 27.878], [-6.904, 0.874, 26.313], [-4.852, 2.077, 22.396], [-6.875, 3.254, 24.416], [-6.944, 0.902, 20.849], [-4.832, 2.097, 27.882], [-8.967, 4.412, 26.314], [-6.92, 5.639, 22.449], [-8.971, 6.74, 24.242], [-8.935, 4.371, 20.859], [-6.866, 5.661, 27.871], [-11.043, 8.005, 26.319], [-8.929, 9.228, 22.449], [-11.017, 10.387, 24.43], [-10.961, 7.845, 20.698], [-8.931, 9.165, 27.866], [-1.4, 7.165, 18.246], [-4.16, 4.737, 18.276], [-0.706, 3.62, 18.278], [-6.881, 2.354, 18.25], [-3.4, 1.188, 18.278], [0.018, 0.015, 18.246], [-6.185, -1.181, 18.211], [-4.811, 8.331, 18.217], [-7.589, 5.955, 18.212], [-2.755, 3.178, 17.389], [-5.457, 0.798, 17.368], [-2.047, -0.413, 17.363], [-8.259, -1.564, 17.36], [-4.82, -2.79, 17.342], [-3.461, 6.707, 17.368], [-7.608, -5.128, 17.369], [-6.219, 4.352, 17.362], [-8.948, 1.987, 17.363], [-2.057, 5.16, 16.575], [-4.818, 2.789, 16.574], [-1.388, 1.583, 16.575], [-7.546, 0.412, 16.582], [-4.117, -0.81, 16.579], [-2.754, 8.712, 16.584], [-6.886, -3.164, 16.574], [-5.522, 6.344, 16.574], [-8.288, 3.988, 16.582], [-8.947, 1.987, 15.067], [-3.441, 6.755, 15.067], [-8.259, -1.589, 15.067], [-6.194, 4.371, 15.067], [-2.753, 3.179, 15.067], [-7.571, -5.166, 15.067], [-5.506, 0.795, 15.067], [-2.065, -0.397, 15.067], [-4.818, -2.782, 15.067], [-2.065, 5.166, 14.188], [-4.818, 2.782, 14.188], [-1.376, 1.589, 14.188], [-7.571, 0.397, 14.188], [-4.13, -0.795, 14.188], [-2.753, 8.742, 14.188], [-6.882, -3.179, 14.188], [-5.506, 6.358, 14.188], [-8.259, 3.974, 14.188], [-1.376, 7.152, 13.358], [-4.13, 4.768, 13.358], [-0.688, 3.576, 13.358], [-6.882, 2.384, 13.358], [-3.441, 1.192, 13.358], [0.0, 0.0, 13.358], [-6.194, -1.192, 13.358], [-4.818, 8.344, 13.358], [-7.571, 5.96, 13.358], [-8.259, 3.974, 11.854], [-2.753, 8.742, 11.854], [-7.571, 0.397, 11.854], [-5.506, 6.358, 11.854], [-2.065, 5.166, 11.854], [-6.882, -3.179, 11.854], [-4.818, 2.782, 11.854], [-1.376, 1.589, 11.854], [-4.13, -0.795, 11.854], [-1.376, 7.152, 11.018], [-4.13, 4.768, 11.018], [-0.688, 3.576, 11.018], [-6.882, 2.384, 11.018], [-3.441, 1.192, 11.018], [0.0, 0.0, 11.018], [-6.194, -1.192, 11.018], [-4.818, 8.344, 11.018], [-7.571, 5.96, 11.018], [-8.947, 1.987, 10.147], [-3.441, 6.755, 10.147], [-8.259, -1.589, 10.147], [-6.194, 4.371, 10.147], [-2.753, 3.179, 10.147], [-7.571, -5.166, 10.147], [-5.506, 0.795, 10.147], [-2.065, -0.397, 10.147], [-4.818, -2.782, 10.147], [-5.506, -4.768, 8.635], [-8.259, -7.152, 8.635], [-6.882, 2.384, 8.635], [-2.753, -2.384, 8.635], [-1.376, 7.152, 8.635], [-6.194, -1.192, 8.635], [-4.13, 4.768, 8.635], [-8.947, -3.576, 8.635], [-3.441, 1.192, 8.635], [-8.947, 1.987, 7.83], [-3.441, 6.755, 7.83], [-8.259, -1.589, 7.83], [-6.194, 4.371, 7.83], [-2.753, 3.179, 7.83], [-7.571, -5.166, 7.83], [-5.506, 0.795, 7.83], [-2.065, -0.397, 7.83], [-4.818, -2.782, 7.83], [-8.259, 3.974, 7.0], [-2.753, 8.742, 7.0], [-7.571, 0.397, 7.0], [-5.506, 6.358, 7.0], [-2.065, 5.166, 7.0], [-6.882, -3.179, 7.0], [-4.818, 2.782, 7.0], [-1.376, 1.589, 7.0], [-4.13, -0.795, 7.0]]}, "structure_after_dft": {"cell_A": [[-2.065, 10.729, 0.0], [-8.259, -7.152, 0.0], [0.0, 0.0, 34.896]], "symbols": ["Bi", "Bi", "Se", "Se", "Se", "Bi", "Bi", "Se", "Se", "Se", "Bi", "Bi", "Se", "Se", "Se", "Bi", "Bi", "Se", "Se", "Se", "Bi", "Bi", "Se", "Se", "Se", "Bi", "Bi", "Se", "Se", "Se", "Bi", "Bi", "Se", "Se", "Se", "Si", "Si", "Si", "Si", "Si", "Si", "Si", "Si", "Si", "Ni", "Ni", "Ni", "Ni", "Ni", "Ni", "Ni", "Ni", "Ni", "Si", "Si", "Si", "Si", "Si", "Si", "Si", "Si", "Si", "Si", "Si", "Si", "Si", "Si", "Si", "Si", "Si", "Si", "Ni", "Ni", "Ni", "Ni", "Ni", "Ni", "Ni", "Ni", "Ni", "Si", "Si", "Si", "Si", "Si", "Si", "Si", "Si", "Si", "Si", "Si", "Si", "Si", "Si", "Si", "Si", "Si", "Si", "Ni", "Ni", "Ni", "Ni", "Ni", "Ni", "Ni", "Ni", "Ni", "Si", "Si", "Si", "Si", "Si", "Si", "Si", "Si", "Si", "Si", "Si", "Si", "Si", "Si", "Si", "Si", "Si", "Si", "Ni", "Ni", "Ni", "Ni", "Ni", "Ni", "Ni", "Ni", "Ni", "Si", "Si", "Si", "Si", "Si", "Si", "Si", "Si", "Si"], "positions_A": [[-13.071, -2.719, 26.285], [-10.97, -1.527, 22.369], [-13.054, -0.332, 24.265], [-12.987, -2.622, 20.69], [-10.985, -1.537, 27.838], [-15.142, 0.857, 26.273], [-13.069, 2.008, 22.408], [-15.163, 3.26, 24.257], [-15.146, 0.864, 20.858], [-13.095, 2.049, 27.83], [-11.007, 0.857, 26.283], [-8.951, 2.051, 22.427], [-11.034, 3.24, 24.372], [-10.931, 0.853, 20.789], [-8.948, 2.054, 27.837], [-13.082, 4.438, 26.283], [-11.029, 5.592, 22.368], [-13.08, 6.814, 24.29], [-13.202, 4.443, 20.694], [-11.034, 5.603, 27.835], [-6.887, 0.865, 26.281], [-4.842, 2.081, 22.365], [-6.871, 3.264, 24.358], [-6.934, 0.954, 20.768], [-4.827, 2.077, 27.837], [-8.954, 4.432, 26.279], [-6.924, 5.639, 22.406], [-8.956, 6.802, 24.254], [-8.991, 4.357, 20.788], [-6.876, 5.639, 27.828], [-11.018, 8.007, 26.283], [-8.925, 9.233, 22.399], [-11.005, 10.375, 24.371], [-10.97, 7.876, 20.683], [-8.943, 9.194, 27.827], [-1.391, 7.161, 18.188], [-4.137, 4.747, 18.214], [-0.706, 3.593, 18.212], [-6.885, 2.363, 18.194], [-3.421, 1.196, 18.214], [0.013, 0.007, 18.188], [-6.199, -1.184, 18.13], [-4.807, 8.343, 18.134], [-7.578, 5.949, 18.131], [-2.756, 3.179, 17.354], [-5.474, 0.795, 17.344], [-2.049, -0.399, 17.342], [-8.267, -1.573, 17.34], [-4.818, -2.784, 17.328], [-3.456, 6.725, 17.344], [-7.591, -5.138, 17.344], [-6.205, 4.351, 17.344], [-8.948, 1.988, 17.34], [-2.064, 5.16, 16.587], [-4.815, 2.783, 16.586], [-1.384, 1.59, 16.587], [-7.559, 0.409, 16.592], [-4.115, -0.796, 16.582], [-2.751, 8.724, 16.592], [-6.892, -3.167, 16.584], [-5.513, 6.341, 16.585], [-8.277, 3.979, 16.592], [-8.947, 1.987, 15.07], [-3.441, 6.755, 15.07], [-8.259, -1.589, 15.07], [-6.194, 4.371, 15.07], [-2.753, 3.179, 15.07], [-7.571, -5.166, 15.07], [-5.506, 0.795, 15.07], [-2.065, -0.397, 15.07], [-4.818, -2.782, 15.07], [-2.065, 5.166, 14.193], [-4.818, 2.782, 14.193], [-1.376, 1.589, 14.193], [-7.571, 0.397, 14.193], [-4.13, -0.795, 14.193], [-2.753, 8.742, 14.193], [-6.882, -3.179, 14.193], [-5.506, 6.358, 14.193], [-8.259, 3.974, 14.193], [-1.376, 7.152, 13.36], [-4.13, 4.768, 13.36], [-0.688, 3.576, 13.36], [-6.882, 2.384, 13.36], [-3.441, 1.192, 13.36], [0.0, 0.0, 13.36], [-6.194, -1.192, 13.36], [-4.818, 8.344, 13.36], [-7.571, 5.96, 13.36], [-8.259, 3.974, 11.871], [-2.753, 8.742, 11.871], [-7.571, 0.397, 11.871], [-5.506, 6.358, 11.871], [-2.065, 5.166, 11.871], [-6.882, -3.179, 11.871], [-4.818, 2.782, 11.871], [-1.376, 1.589, 11.871], [-4.13, -0.795, 11.871], [-1.376, 7.152, 11.022], [-4.13, 4.768, 11.022], [-0.688, 3.576, 11.022], [-6.882, 2.384, 11.022], [-3.441, 1.192, 11.022], [0.0, 0.0, 11.022], [-6.194, -1.192, 11.022], [-4.818, 8.344, 11.022], [-7.571, 5.96, 11.022], [-8.947, 1.987, 10.168], [-3.441, 6.755, 10.168], [-8.259, -1.589, 10.168], [-6.194, 4.371, 10.168], [-2.753, 3.179, 10.168], [-7.571, -5.166, 10.168], [-5.506, 0.795, 10.168], [-2.065, -0.397, 10.168], [-4.818, -2.782, 10.168], [-5.506, -4.768, 8.652], [-8.259, -7.152, 8.652], [-6.882, 2.384, 8.652], [-2.753, -2.384, 8.652], [-1.376, 7.152, 8.652], [-6.194, -1.192, 8.652], [-4.13, 4.768, 8.652], [-8.947, -3.576, 8.652], [-3.441, 1.192, 8.652], [-8.947, 1.987, 7.877], [-3.441, 6.755, 7.877], [-8.259, -1.589, 7.877], [-6.194, 4.371, 7.877], [-2.753, 3.179, 7.877], [-7.571, -5.166, 7.877], [-5.506, 0.795, 7.877], [-2.065, -0.397, 7.877], [-4.818, -2.782, 7.877], [-8.259, 3.974, 7.109], [-2.753, 8.742, 7.109], [-7.571, 0.397, 7.109], [-5.506, 6.358, 7.109], [-2.065, 5.166, 7.109], [-6.882, -3.179, 7.109], [-4.818, 2.782, 7.109], [-1.376, 1.589, 7.109], [-4.13, -0.795, 7.109]]}}], "notes_on_the_results": {"notes": ["in the slab's own method the sheet's conduction edge lies at −0.42 eV from the Fermi level, so with 0.1 eV of smearing electrons enter that band and hold the Fermi level there; the electron barrier uses HSE06's edge with its spin–orbit shift, which lies at −0.51 eV from that one", "a negative electron barrier means that there is none, and its size is overstated, by up to 0.51 eV, since in the slab's own method, which has no spin–orbit coupling, that band begins to fill so much later"]}, "run_times": ["starting structure from the learned potential PET-MAD, 2 runs (116 to 143 atoms): 60 to 93 s each on 16 vCPUs (Intel Xeon).", "r²SCAN+rVV10 relaxation in our DFT code, 2 runs (116 to 143 atoms): 255 to 538 s each on 60 vCPUs (AMD EPYC, Intel Xeon).", "r²SCAN+rVV10 single point in our DFT code, 2 runs (116 to 143 atoms): 319 to 342 s each on 60 vCPUs (AMD EPYC, Intel Xeon).", "r²SCAN+rVV10 single points on the whole and its two parts in our DFT code, 2 runs (116 to 143 atoms): 211 to 480 s each on 60 vCPUs (AMD EPYC).", "HSE06 run on the free sheet of Bi₂Se₃ for its spin–orbit shifts, without the coupling, started from r²SCAN, in our DFT code (5 atoms): 58 s on 16 vCPUs (Intel Xeon).", "HSE06 run on the free sheet of Bi₂Se₃ for its spin–orbit shifts, with the coupling, started from r²SCAN, in our DFT code (5 atoms): 725 s on 16 vCPUs (Intel Xeon)."]}